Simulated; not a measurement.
{"formula": "C9H20Cl4N4O2Si", "space_group": "P2_1", "property": "orbital make-up of the electronic states", "method": {"name": "r²SCAN+rVV10, with Löwdin's projections of the states", "program": "our DFT code", "known_error": "In our tests on 61 crystals, our DFT code and VASP agreed within 0.05 eV on a centre and 1 point on a share nine times in ten, but another choice of orbitals often changes a share by 10 to 60% of itself, and typically moves a centre by 0.1 eV, or by 0.3 for an early metal's d and 0.7 for a metal's p."}, "notes": ["Our DFT code projects the states on free atoms' orbitals, made orthogonal by Löwdin's method, and our own script averages over energy, so counts and shares are approximate.", "A shell's centre is the mean energy of the middle 80% of its filled states, over all its element's atoms, and its marks are the means around their 10% and 90% points. Its count includes its share of the bonds, so a formally empty shell has one too.", "What a shell has below the lowest energy that is counted, as in the 2s bands of N, O and F, is left out, so its count can be short.", "Energies are from the valence-band top, and states are counted down to −12 eV. A shell may have gaps between its marks, so its centre is a mean and needn't be a level. Weight in a distant band can pull a mark far out, and the centre too.", "The shares of the highest filled and the lowest empty state are means over any states that are degenerate with them. Those within 0.3 eV can differ, since a flatter band nearby can outweigh that state.", "The remaining notes are on the crystal's structure and ground state.", "In a crystal of molecules, the gap in r²SCAN+rVV10 was typically 35 to 45% narrower than by G₀W₀ in our tests."], "caution": "Some of these results are doubtful; see the notes after them.", "values": {"filled_shells": {"N 2p": {"electrons_per_atom": 3.1, "centre_eV": -4.33, "lower_mark_eV": -9.5, "upper_mark_eV": -1.0}, "H 1s": {"electrons_per_atom": 0.7, "centre_eV": -5.2, "lower_mark_eV": -9.8, "upper_mark_eV": -3.0}, "Si 3p": {"electrons_per_atom": 1.3, "centre_eV": -4.91, "lower_mark_eV": -9.8, "upper_mark_eV": -1.7}, "C 2p": {"electrons_per_atom": 2.9, "centre_eV": -5.01, "lower_mark_eV": -7.9, "upper_mark_eV": -2.5}, "O 2p": {"electrons_per_atom": 4.7, "centre_eV": -4.57, "lower_mark_eV": -9.4, "upper_mark_eV": -1.2}, "Cl 3p": {"electrons_per_atom": 5.2, "centre_eV": -2.27, "lower_mark_eV": -6.3, "upper_mark_eV": -0.1}}, "shares_within_0.3_eV_of_the_valence_band_top_percent": {"Cl 3p": 89, "C 2p": 5, "N 2p": 1, "O 2p": 1, "H 1s": 1, "the rest": 2}, "shares_within_0.3_eV_of_the_conduction_band_bottom_percent": {"Cl 3p": 40, "C 2p": 15, "H 1s": 2, "N 2p": 2, "O 2p": 1, "the rest": 40}, "shares_of_the_highest_filled_state_percent": {"Cl 3p": 89, "C 2p": 7, "N 2p": 1, "O 2p": 1, "the rest": 2}, "shares_of_the_lowest_empty_state_percent": {"Cl 3p": 39, "C 2p": 15, "H 1s": 3, "N 2p": 2, "O 2p": 1, "the rest": 40}}, "structure": {"cell": {"a": 6.032, "b": 21.054, "c": 6.543, "beta": 99.34}, "sites": [["N", "2a", 0.0093, 0, 0.2825], ["N", "2a", 0.0363, 0.2321, 0.4331], ["N", "2a", 0.1226, 0.4872, 0.5534], ["N", "2a", 0.0937, 0.2947, 0.3614], ["H", "2a", -0.06, 0.3552, 0.1221], ["H", "2a", 0.146, 0.775, 0.9028], ["H", "2a", 0.0782, 0.5832, 0.4712], ["H", "2a", 0.1048, 0.9259, 0.6205], ["H", "2a", 0.1226, 0.0295, 0.6674], ["H", "2a", 0.0898, 0.6988, 0.3149], ["H", "2a", 0.1582, 0.5319, 0.2746], ["H", "2a", 0.115, 0.9629, 0.033], ["H", "2a", 0.1745, 0.4222, 0.3263], ["H", "2a", 0.2443, 0.8246, 0.7151], ["H", "2a", 0.2467, 0.2567, 0.1206], ["H", "2a", 0.3922, 0.5443, 0.6859], ["H", "2a", 0.4108, 0.4642, 0.773], ["H", "2a", 0.4624, 0.2821, 0.7317], ["H", "2a", 0.3436, 0.3338, 0.2105], ["H", "2a", 0.4932, 0.3552, 0.8692], ["H", "2a", 0.4621, 0.4838, 0.5152], ["H", "2a", 0.4258, 0.2646, 0.3629], ["H", "2a", 0.4591, 0.5594, 0.0731], ["H", "2a", 0.5401, 0.3516, 0.6101], ["Si", "2a", 0.1359, 0.3534, 0.6304], ["C", "2a", 0.1028, 0.8139, 0.7935], ["C", "2a", 0.0536, 0.5373, 0.3946], ["C", "2a", 0.032, 0.7395, 0.3935], ["C", "2a", 0.0725, 0.4234, 0.4503], ["C", "2a", 0.0176, 0.9534, 0.1569], ["C", "2a", 0.367, 0.495, 0.6388], ["C", "2a", 0.291, 0.287, 0.2567], ["C", "2a", 0.4351, 0.3334, 0.7183], ["C", "2a", 0.5031, 0.6097, 0.0703], ["O", "2a", 0.0706, 0.3968, 0.8433], ["O", "2a", 0.0375, 0.7949, 0.2988], ["Cl", "2a", 0.241, 0.1154, 0.0273], ["Cl", "2a", 0.2892, 0.6522, 0.9077], ["Cl", "2a", 0.4647, 0.1379, 0.6705], ["Cl", "2a", 0.471, 0.9518, 0.8331]], "relaxed_in": "r²SCAN+rVV10", "starting_structure": "a measured one from the Crystallography Open Database"}, "ground_state": {"method": "r²SCAN+rVV10", "program": "our DFT code", "energy_above_hull_meV_per_atom": 410, "magnetic_order": "none"}, "notes_on_the_results": {"notes": ["The rest of the states lies in shells that aren't named, such as most elements' outer s, or in no orbital, as between the atoms. At the conduction-band bottom it is so large that the named shells are a poor description.", "The remaining notes are on the crystal's structure and ground state.", "The crystal's relaxation moved far from the starting structure.", "Its volume ends 7% smaller than in the measured structure from which it began. The calculation leaves out thermal and zero-point expansion."]}, "run_times": {"this_property": ["Our DFT code, r²SCAN+rVV10 single point with density of states (80 atoms, 60 k-points, 270-point k-mesh for the density of states): 11 min on 16 vCPUs (Intel Xeon)."]}}